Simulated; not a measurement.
{"formula": "Sc4MgIr5", "space_group": "P4/mmm", "property": "electric field gradients and quadrupole couplings", "method": {"name": "r²SCAN", "program": "dft", "known_error": "In our tests on 74 crystals, 83 quadrupole couplings of various elements lay typically 10% from the measured ones, and within 25% four times in five, though small ones can be far off."}, "notes": ["Spin–orbit coupling is left out, which can move the gradients at and beside Ir. In our tests it moved some heavy elements' by next to nothing, and Bi's in Bi₂Se₃ by over half."], "caution": "Some of these results are doubtful; see the notes after them.", "values": {"sites": null}, "structure": {"cell": {"a": 3.192, "c": 15.869}, "sites": [["Sc", "2g", 0, 0, 0.193], ["Sc", "2g", 0, 0, 0.3977], ["Mg", "1a", 0, 0, 0], ["Ir", "1d", 0.5, 0.5, 0.5], ["Ir", "2h", 0.5, 0.5, 0.0961], ["Ir", "2h", 0.5, 0.5, 0.2975]], "relaxed_in": "r²SCAN", "starting_structure": "a calculated one from the Open Quantum Materials Database"}, "ground_state": {"method": "r²SCAN", "program": "dft", "energy_above_hull_meV_per_atom": 4, "magnetic_order": "none"}, "notes_on_the_results": {"notes": ["The gradients are for atoms at rest. Vzz is the tensor's principal value of largest size, in 10²¹ V/m², and η its asymmetry. C_Q is the size of eQVzz/h, for ¹⁹¹Ir, which has spin 3/2 and Q = +816 mb (Stone, IAEA, INDC(NDS)-0833, 2021). A site's number counts its element's sites in the structure's order. None is given as a value, since a gradient at Ir didn't settle.", "The gradient at Ir1 didn't settle, since its Vzz of about +0.12 changes by 0.21 on a coarser mesh of k-points.", "At Ir2, Vzz = −4.14 along c (towards a neighbouring Ir) and η = 0, so ¹⁹¹Ir has C_Q = 81.7 MHz and its NQR line at 40.8 MHz.", "The gradient at Ir3 didn't settle, since its Vzz of about +0.30 changes by 0.16 on a coarser mesh of k-points.", "By Löwdin's projections, Ir2's d orbitals hold 8.32 electrons, and dxy + dx²−y² − (dxz + dyz)/2 − dz² is −0.02, with z along the axis of Vzz. These counts move charge from anions to cations, so they compare only between sites with like neighbours, and to about 0.03 electron. A positive imbalance makes Vzz more positive, but uneven p orbitals, which aren't counted, often outweigh it.", "Vzz at other sites: Sc1 +0.13, Sc2 −0.04, Mg −0.01.", "At another element's site that isn't called unsure, a coarser mesh of k-points may change the gradient by up to a quarter, or by 0.04 × 10²¹ V/m² where it is small."]}, "run_times": {"this_property": ["r²SCAN single point with electric field gradients (10 atoms, 2,592 k-points, 800 eV cutoff): 57 s on 16 vCPUs (AMD EPYC).", "r²SCAN single point with electric field gradients (10 atoms, 1,176 k-points, 800 eV cutoff): 1.9 min on 4 vCPUs (AMD EPYC).", "r²SCAN single point (10 atoms, 512 k-points): 27 s on 4 vCPUs (AMD EPYC).", "Together these used 25 vCPU-minutes."]}}